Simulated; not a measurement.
{"formula": "K3Nb(O2)4", "space_group": "I-42m", "property": "band gap under pressure", "method": {"name": "r²SCAN, from cells of slightly less and more volume with the shape and atoms relaxed, at 0 K", "program": "dft", "known_error": "In our tests of r²SCAN on nine mostly stiff crystals without moments, the gap's dE/d ln V was on average 1.0 eV from the measured one and its dE/dP 7 meV per GPa, though a soft crystal's error per GPa can be many times that."}, "notes": ["The remaining notes are on the crystal's structure and ground state.", "In a wide-gap oxide of Ti, V, Nb, Ta, Mo or W, the gap in r²SCAN is typically 0 to 15% below the measured edge of absorption, by our tests."], "caution": "Some of these results are doubtful; see the notes after them.", "values": {"gap_slope_with_pressure_meV_per_GPa": 9.7, "gap_slope_with_log_volume_eV": -0.35, "least_direct_gap_slope_with_log_volume_eV": -0.65, "hydrostatic_bulk_modulus_GPa": 36.7}, "structure": {"cell": {"a": 6.814, "c": 7.749}, "sites": [["K", "2a", 0, 0, 0], ["K", "4d", 0, 0.5, 0.25], ["Nb", "2b", 0, 0, 0.5], ["O", "8i", 0.1402, 0.1402, 0.309], ["O", "8i", 0.2127, 0.2127, 0.478]], "relaxed_in": "r²SCAN", "starting_structure": "a calculated one from the Materials Project"}, "ground_state": {"method": "r²SCAN", "program": "dft", "energy_above_hull_meV_per_atom": 95, "band_gap_eV": 3.3, "magnetic_order": "none"}, "notes_on_the_results": {"notes": ["With 2% less and more volume (steps of 0.02 in ln V), and the shape and atoms relaxed, the pressure changes by +0.78 and −0.69 GPa, which is a bulk modulus of 36.7 GPa. Each 1% of volume changes a by 0.23% and c by 0.53%.", "The r²SCAN gap changes by +7 meV when squeezed and by −7 meV when stretched, so dE/d ln V is −0.35 eV and dE/dP is 9.7 meV per GPa.", "The least direct gap changes by +14 meV when squeezed and by −12 meV when stretched, so its dE/d ln V is −0.65 eV and its dE/dP is 17.8 meV per GPa.", "A slope of under 1 eV in the volume is within the method's error, so even its sign is unsure."]}, "run_times": {"this_property": ["r²SCAN relaxation in a fixed cell, 5 runs (12 atoms, 6×6×6 k-mesh): from 6 s (1 step) to 13 s (4 steps) on 16 vCPUs (AMD EPYC), summing to 46 s.", "r²SCAN single point with band energies, 3 runs (12 atoms, 75 k-points, bands at 37 k-points): 17 s each on 4 vCPUs (AMD EPYC), summing to 51 s.", "Together these used 16 vCPU-minutes."]}}